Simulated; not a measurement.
{"material": "amorphous Ti₀.₈B₀.₂O₁.₆₃N₀.₁₈ on monolayer WS₂", "family": "amorphous insulators on monolayer channels", "design": {"channel": "WS2", "host": "Ti", "guest": "B", "share": 0.2, "nitrogen": 0.1}, "what": "one periodic stack of amorphous Ti₀.₈B₀.₂O₁.₆₃N₀.₁₈ and monolayer WS₂, with two interfaces", "formula": "Ti36W12B9H8N9O76S24", "method": "A stack is periodic, with one perfect trigonal prismatic sheet of 12 formula units between the two faces of a film of the insulator. The film was melted and quenched alone by the learned potential PET-MAD, with every mass set to 25 u, and four hydrogens on each face, which extra anions balance (two H₂O in an oxide). Restraints kept it within 21 Å, the anions apart, and each hydrogen on an anion near its face. That potential, with D3's dispersion, laid the sheet on the film and set the stack's height. Then r²SCAN+rVV10 relaxed its atoms for up to about eight steps at Γ, and r²SCAN at one other k-point lined up the sheet and the film's middle by the potentials at their atoms. The insulator's edges are medians over 6 cells of the glass alone, which PET-MAD quenched and r²SCAN relaxed. They are from PBE0 with 1/ε∞ of exact exchange, in one snapshot of PET-MAD's zero-point and 300 K vibrations. The sheet is cut from the 2H crystal, as r²SCAN+rVV10 relaxes that. Its edges are the free sheet's in HSE06, each moved as spin–orbit coupling moves r²SCAN's. The code is our DFT code, but for the crystal, the spin–orbit shifts and the glass's ε∞, which are VASP's.", "check_against_measurements": {"summary": "This method failed its check, against 20 barriers for holes by photoemission on MoS₂ and WS₂ of one or more layers. A change of insulator was 1.31 eV off (root mean square), where 0.5 was allowed and predicting no change gives 1.28. The values were 1.0 eV off, and the worst, one each of TiO₂ and ZnO, 2.5 eV. Three changes of channel on silica were 0.95 eV off, against 0.57. Six conduction edges by internal photoemission were from 0.4 eV too low to 1.4 eV too high. These figures are from before hydrogen was tethered to the anions in the melt. The channel's gap, which the barrier for electrons subtracts, is unchecked, as are the density, the permittivity and the bonds.", "properties": {}}, "caveats": ["The barriers rest on the dipoles of the film's faces, which the potential and the assumed amount of hydrogen set, and the standard errors leave that out. The potential feels no long-range field, and nothing keeps a film unpolarised. So a stack's barriers are for the film's middle, between faces whose own can differ by 2 eV. An insulator that is grown on a sheet may meet it quite differently, and its screening of the sheet's gap isn't included.", "A stack has a gap if r²SCAN gives it over 0.3 eV at its one k-point. The others are averaged in, and the mean is unsound if they are the majority.", "By our own rule, a cell is partly crystallised if its cations' strongest Bragg peak is over half a perfect crystal's. Glassy ones have 0.15 to 0.4 of it, and some lie between.", "The hybrid's gaps of these glasses can miss those of real films by about 2 eV either way. Silica's is 9.9 eV against a measured 8.9 (Afanas'ev and Stesmans, 2000).", "The quick quench leaves defects in some films, such as molecules of water, or silicon with under four anions."], "this_stack": {"electron_barrier_ev": 0.613, "hole_barrier_ev": 1.52, "r2scan_gap_at_one_k_point_ev": 2.093}, "mean_of_all_stacks": {"electron_barrier_ev": 0.033, "hole_barrier_ev": 2.101, "percent_with_a_gap": 100.0}, "partly_crystallised": false, "strongest_bragg_peak_of_the_cations": 0.16, "closest_pair_across_without_hydrogen": {"atoms": "S–O", "angstrom": 3.19}, "hydrogens_on_no_anion": 0, "oxygens_with_two_or_more_hydrogens": 0, "quench_ps": 15.0, "structure_from_learned_potential": {"lattice_angstrom": [[10.97, 0.0, 0.0], [-5.485, 9.5, 0.0], [0.0, 0.0, 26.475]], "sites_fractional": [["W", 0.1749, 0.6738, 0.0583], ["S", 0.842, 0.3412, 0.9998], ["S", 0.8423, 0.3415, 0.1178], ["W", 0.3433, 0.0092, 0.0585], ["S", 0.0087, 0.675, 0.9996], ["S", 0.0097, 0.6751, 0.1176], ["W", 0.1753, 0.175, 0.0584], ["S", 0.843, 0.8418, 0.9998], ["S", 0.8425, 0.8417, 0.1179], ["W", 0.3423, 0.5086, 0.0581], ["S", 0.0086, 0.1742, 0.9995], ["S", 0.0096, 0.1751, 0.1179], ["W", 0.5099, 0.8412, 0.0584], ["S", 0.1748, 0.5075, 0.9993], ["S", 0.1757, 0.5084, 0.1174], ["W", 0.5094, 0.3412, 0.0582], ["S", 0.1762, 0.0079, 0.0002], ["S", 0.1759, 0.0082, 0.1174], ["W", 0.6755, 0.6748, 0.0587], ["S", 0.3424, 0.3411, 0.9992], ["S", 0.3431, 0.3433, 0.1164], ["W", 0.8426, 0.0084, 0.0589], ["S", 0.5096, 0.6747, 0.9993], ["S", 0.5084, 0.6744, 0.1175], ["W", 0.6755, 0.1747, 0.0588], ["S", 0.3422, 0.8413, 0.9996], ["S", 0.3423, 0.8413, 0.1164], ["W", 0.8422, 0.5078, 0.0588], ["S", 0.5095, 0.1747, 0.9993], ["S", 0.5088, 0.1752, 0.1178], ["W", 0.0087, 0.8412, 0.0589], ["S", 0.6764, 0.5085, 0.9996], ["S", 0.6755, 0.5084, 0.1175], ["W", 0.0087, 0.3408, 0.0586], ["S", 0.6761, 0.0084, 0.9996], ["S", 0.6754, 0.0079, 0.1178], ["O", 0.5798, 0.634, 0.755], ["O", 0.9042, 0.9955, 0.667], ["O", 0.4635, 0.1021, 0.634], ["Ti", 0.5195, 0.7095, 0.3186], ["O", 0.3098, 0.8754, 0.7521], ["Ti", 0.489, 0.7176, 0.4792], ["O", 0.7941, 0.6324, 0.418], ["N", 0.1722, 0.7667, 0.539], ["Ti", 0.7912, 0.6882, 0.5858], ["Ti", 0.8698, 0.8957, 0.4757], ["Ti", 0.4702, 0.2054, 0.827], ["O", 0.5062, 0.3783, 0.8109], ["N", 0.3371, 0.2704, 0.4745], ["O", 0.449, 0.2776, 0.5872], ["B", 0.6367, 0.3569, 0.3672], ["Ti", 0.2043, 0.7187, 0.7142], ["O", 0.7932, 0.3388, 0.7119], ["O", 0.605, 0.5442, 0.5765], ["Ti", 0.0759, 0.7092, 0.6027], ["N", 0.8874, 0.5866, 0.5625], ["O", 0.6595, 0.7731, 0.4492], ["O", 0.0545, 0.9443, 0.4948], ["O", 0.2267, 0.3514, 0.4014], ["Ti", 0.8196, 0.5559, 0.4937], ["Ti", 0.9548, 0.5954, 0.3908], ["Ti", 0.8754, 0.4118, 0.5857], ["Ti", 0.3344, 0.2594, 0.4041], ["O", 0.8849, 0.2236, 0.4272], ["Ti", 0.5389, 0.4527, 0.7467], ["O", 0.0395, 0.1274, 0.591], ["O", 0.2132, 0.7812, 0.6511], ["O", 0.6464, 0.9777, 0.5875], ["O", 0.8907, 0.4086, 0.5077], ["Ti", 0.8886, 0.3113, 0.372], ["Ti", 0.6287, 0.1949, 0.676], ["O", 0.3142, 0.3509, 0.7432], ["O", 0.083, 0.9524, 0.8867], ["O", 0.1916, 0.3772, 0.3005], ["Ti", 0.611, 0.0977, 0.323], ["N", 0.0528, 0.4914, 0.3684], ["Ti", 0.3017, 0.4623, 0.6908], ["O", 0.7641, 0.1183, 0.6699], ["B", 0.3902, 0.1376, 0.6033], ["B", 0.7587, 0.2251, 0.8115], ["O", 0.9719, 0.5321, 0.6424], ["O", 0.3226, 0.6666, 0.3076], ["B", 0.4036, 0.0139, 0.7474], ["N", 0.3023, 0.4064, 0.5487], ["O", 0.7524, 0.8456, 0.5901], ["O", 0.2774, 0.6023, 0.7148], ["O", 0.467, 0.5322, 0.4691], ["O", 0.8855, 0.2367, 0.5768], ["O", 0.367, 0.0311, 0.4863], ["O", 0.8747, 0.3498, 0.8267], ["O", 0.7791, 0.4043, 0.3834], ["O", 0.5543, 0.8983, 0.3062], ["Ti", 0.4602, 0.3836, 0.526], ["Ti", 0.584, 0.4347, 0.6347], ["O", 0.2982, 0.8969, 0.3371], ["O", 0.1739, 0.0685, 0.6919], ["O", 0.7181, 0.8824, 0.7468], ["O", 0.7599, 0.5881, 0.6538], ["Ti", 0.2073, 0.9529, 0.5226], ["O", 0.2521, 0.046, 0.5869], ["O", 0.1532, 0.0983, 0.8168], ["O", 0.5301, 0.7565, 0.5448], ["B", 0.9684, 0.9956, 0.2842], ["O", 0.8462, 0.0289, 0.5039], ["O", 0.3406, 0.2343, 0.3205], ["O", 0.7753, 0.1355, 0.7811], ["O", 0.1689, 0.3646, 0.6467], ["O", 0.4254, 0.5951, 0.3756], ["Ti", 0.4582, 0.2325, 0.2689], ["Ti", 0.3621, 0.8452, 0.2844], ["O", 0.6611, 0.681, 0.3502], ["Ti", 0.18, 0.1596, 0.7516], ["O", 0.2548, 0.8038, 0.2293], ["O", 0.2602, 0.5818, 0.477], ["O", 0.019, 0.1607, 0.7453], ["O", 0.3734, 0.1109, 0.77], ["Ti", 0.1142, 0.589, 0.5085], ["O", 0.9936, 0.8255, 0.6131], ["Ti", 0.8534, 0.7968, 0.3624], ["O", 0.521, 0.6226, 0.2616], ["B", 0.6367, 0.8548, 0.5733], ["O", 0.7043, 0.3352, 0.6167], ["O", 0.0664, 0.2988, 0.5027], ["O", 0.9147, 0.9355, 0.4068], ["O", 0.9976, 0.1084, 0.2556], ["O", 0.5699, 0.0907, 0.3886], ["O", 0.7434, 0.5286, 0.7598], ["O", 0.5306, 0.0654, 0.7247], ["O", 0.4789, 0.068, 0.2684], ["N", 0.8072, 0.7542, 0.7956], ["O", 0.6302, 0.196, 0.8307], ["N", 0.305, 0.2113, 0.2265], ["Ti", 0.5148, 0.0326, 0.455], ["O", 0.7999, 0.19, 0.3192], ["Ti", 0.8567, 0.2074, 0.4972], ["Ti", 0.245, 0.3904, 0.478], ["O", 0.0992, 0.0145, 0.3036], ["O", 0.8092, 0.7226, 0.5134], ["Ti", 0.8296, 0.0638, 0.7291], ["O", 0.6397, 0.4275, 0.4942], ["N", 0.0051, 0.7583, 0.3546], ["O", 0.3299, 0.1152, 0.8744], ["O", 0.5589, 0.3325, 0.6973], ["O", 0.6662, 0.1333, 0.494], ["O", 0.8751, 0.6, 0.8377], ["N", 0.5416, 0.3888, 0.3926], ["Ti", 0.2278, 0.4931, 0.352], ["O", 0.474, 0.4972, 0.6684], ["O", 0.0996, 0.5021, 0.5703], ["Ti", 0.594, 0.5747, 0.413], ["B", 0.1905, 0.0561, 0.8597], ["Ti", 0.8299, 0.0629, 0.6127], ["O", 0.5928, 0.3974, 0.2383], ["O", 0.0105, 0.6294, 0.4558], ["Ti", 0.0633, 0.0132, 0.6363], ["Ti", 0.1672, 0.9413, 0.3528], ["O", 0.2344, 0.0639, 0.4024], ["O", 0.8495, 0.8841, 0.3003], ["B", 0.8112, 0.6262, 0.7994], ["Ti", 0.8575, 0.5174, 0.7014], ["Ti", 0.1905, 0.2157, 0.2769], ["O", 0.6048, 0.28, 0.3235], ["Ti", 0.1278, 0.3352, 0.5765], ["O", 0.4585, 0.8513, 0.4507], ["O", 0.0216, 0.6311, 0.7353], ["B", 0.7014, 0.7594, 0.7653], ["H", 0.2909, 0.2087, 0.1886], ["H", 0.5845, 0.4177, 0.2034], ["H", 0.5637, 0.5639, 0.2579], ["H", 0.2754, 0.8183, 0.1935], ["H", 0.8776, 0.8387, 0.8155], ["H", 0.1151, 0.925, 0.9161], ["H", 0.8756, 0.5118, 0.8347], ["H", 0.9571, 0.3628, 0.8092]]}, "structure_after_r2scan": {"lattice_angstrom": [[10.97, 0.0, 0.0], [-5.485, 9.5, 0.0], [0.0, 0.0, 26.475]], "sites_fractional": [["W", 0.192, 0.6932, 0.0473], ["S", 0.859, 0.36, 0.9881], ["S", 0.859, 0.3601, 0.1068], ["W", 0.3593, 0.0274, 0.0474], ["S", 0.0254, 0.6935, 0.9881], ["S", 0.0255, 0.6929, 0.1068], ["W", 0.1921, 0.1935, 0.0478], ["S", 0.8588, 0.8601, 0.9883], ["S", 0.8586, 0.8598, 0.107], ["W", 0.3591, 0.5272, 0.0474], ["S", 0.0257, 0.1931, 0.9883], ["S", 0.0255, 0.1935, 0.107], ["W", 0.5263, 0.8602, 0.0473], ["S", 0.1922, 0.5266, 0.9882], ["S", 0.1924, 0.5269, 0.1067], ["W", 0.5259, 0.3601, 0.0474], ["S", 0.192, 0.0269, 0.9889], ["S", 0.1921, 0.0261, 0.1069], ["W", 0.6922, 0.6934, 0.0475], ["S", 0.3588, 0.3599, 0.9883], ["S", 0.3596, 0.3609, 0.1067], ["W", 0.8591, 0.0267, 0.0477], ["S", 0.5259, 0.6935, 0.9881], ["S", 0.5256, 0.6936, 0.1068], ["W", 0.6925, 0.1935, 0.0475], ["S", 0.359, 0.8604, 0.9881], ["S", 0.3593, 0.8604, 0.106], ["W", 0.8589, 0.5265, 0.0474], ["S", 0.526, 0.1937, 0.9881], ["S", 0.5258, 0.1935, 0.1068], ["W", 0.0251, 0.8597, 0.0477], ["S", 0.6923, 0.5268, 0.9881], ["S", 0.6923, 0.5268, 0.1068], ["W", 0.0256, 0.36, 0.0475], ["S", 0.6929, 0.027, 0.9882], ["S", 0.6924, 0.0268, 0.1068], ["O", 0.5776, 0.6262, 0.7549], ["O", 0.9063, 0.9961, 0.6689], ["O", 0.4626, 0.105, 0.6388], ["Ti", 0.5199, 0.7022, 0.3253], ["O", 0.3055, 0.8719, 0.7546], ["Ti", 0.4911, 0.7187, 0.4849], ["O", 0.8069, 0.6345, 0.4237], ["N", 0.1711, 0.7666, 0.5418], ["Ti", 0.7933, 0.6902, 0.5897], ["Ti", 0.8714, 0.8996, 0.4812], ["Ti", 0.4599, 0.1908, 0.8311], ["O", 0.4991, 0.3675, 0.8189], ["N", 0.3386, 0.2694, 0.4764], ["O", 0.4511, 0.279, 0.5895], ["B", 0.6298, 0.3518, 0.3654], ["Ti", 0.1967, 0.7134, 0.7181], ["O", 0.7852, 0.3346, 0.7169], ["O", 0.6109, 0.5441, 0.5777], ["Ti", 0.0765, 0.7021, 0.6059], ["N", 0.8851, 0.5826, 0.5674], ["O", 0.6647, 0.7702, 0.4616], ["O", 0.0601, 0.9554, 0.4991], ["O", 0.2226, 0.342, 0.4048], ["Ti", 0.8308, 0.5598, 0.4976], ["Ti", 0.9555, 0.5955, 0.3917], ["Ti", 0.8722, 0.4079, 0.5907], ["Ti", 0.3268, 0.2488, 0.4063], ["O", 0.8784, 0.2286, 0.4292], ["Ti", 0.538, 0.4436, 0.7552], ["O", 0.0408, 0.1262, 0.593], ["O", 0.2109, 0.7768, 0.6549], ["O", 0.6478, 0.9815, 0.5909], ["O", 0.8751, 0.4011, 0.5124], ["Ti", 0.8813, 0.3097, 0.3715], ["Ti", 0.6313, 0.1918, 0.6795], ["O", 0.3154, 0.3489, 0.744], ["O", 0.0699, 0.9221, 0.8758], ["O", 0.1847, 0.3585, 0.3025], ["Ti", 0.6038, 0.0874, 0.324], ["N", 0.0477, 0.4884, 0.3669], ["Ti", 0.2966, 0.4602, 0.6926], ["O", 0.7652, 0.1171, 0.6734], ["B", 0.3916, 0.14, 0.607], ["B", 0.7519, 0.2151, 0.8157], ["O", 0.9677, 0.5261, 0.6476], ["O", 0.3154, 0.6543, 0.3019], ["B", 0.4007, 0.0103, 0.7492], ["N", 0.2977, 0.4004, 0.5514], ["O", 0.7498, 0.8452, 0.5932], ["O", 0.2686, 0.5954, 0.7196], ["O", 0.4605, 0.5313, 0.4735], ["O", 0.8897, 0.2382, 0.5806], ["O", 0.3663, 0.0305, 0.4896], ["O", 0.8647, 0.3366, 0.8349], ["O", 0.7763, 0.4076, 0.3791], ["O", 0.5462, 0.8886, 0.3104], ["Ti", 0.4535, 0.3843, 0.5289], ["Ti", 0.5766, 0.4373, 0.638], ["O", 0.289, 0.887, 0.334], ["O", 0.1745, 0.0683, 0.6945], ["O", 0.7189, 0.8759, 0.7486], ["O", 0.7565, 0.5887, 0.6579], ["Ti", 0.2079, 0.9545, 0.5264], ["O", 0.2539, 0.0478, 0.5905], ["O", 0.1711, 0.118, 0.8228], ["O", 0.5212, 0.7547, 0.5519], ["B", 0.9398, 0.9822, 0.2885], ["O", 0.8491, 0.0364, 0.5079], ["O", 0.3169, 0.1939, 0.3221], ["O", 0.7735, 0.1312, 0.7839], ["O", 0.1593, 0.362, 0.6493], ["O", 0.4026, 0.5976, 0.3774], ["Ti", 0.4423, 0.2113, 0.27], ["Ti", 0.3591, 0.8346, 0.2825], ["O", 0.6522, 0.6741, 0.3657], ["Ti", 0.1833, 0.1592, 0.7551], ["O", 0.2627, 0.8052, 0.2247], ["O", 0.2648, 0.5842, 0.4809], ["O", 0.0184, 0.1531, 0.7493], ["O", 0.3691, 0.1075, 0.7714], ["Ti", 0.1192, 0.5904, 0.5116], ["O", 0.9954, 0.8226, 0.6167], ["Ti", 0.8469, 0.7962, 0.3677], ["O", 0.5271, 0.6064, 0.2721], ["B", 0.6324, 0.855, 0.578], ["O", 0.703, 0.3321, 0.6217], ["O", 0.0653, 0.3117, 0.5042], ["O", 0.9084, 0.9343, 0.4123], ["O", 0.9756, 0.0923, 0.2573], ["O", 0.5663, 0.0864, 0.3902], ["O", 0.7395, 0.5194, 0.7669], ["O", 0.5293, 0.0625, 0.7281], ["O", 0.477, 0.0574, 0.2673], ["N", 0.7994, 0.7457, 0.8005], ["O", 0.6198, 0.1824, 0.8325], ["N", 0.2875, 0.1918, 0.2277], ["Ti", 0.5119, 0.0304, 0.4568], ["O", 0.7931, 0.1832, 0.3203], ["Ti", 0.8526, 0.2105, 0.4985], ["Ti", 0.2412, 0.3901, 0.4772], ["O", 0.0678, 0.999, 0.3091], ["O", 0.828, 0.7302, 0.519], ["Ti", 0.8289, 0.0588, 0.7326], ["O", 0.6403, 0.4539, 0.4882], ["N", 0.0035, 0.7614, 0.3582], ["O", 0.3222, 0.0841, 0.8778], ["O", 0.5555, 0.3402, 0.7014], ["O", 0.661, 0.1309, 0.4963], ["O", 0.8734, 0.5967, 0.8441], ["N", 0.5354, 0.381, 0.3925], ["Ti", 0.2225, 0.4949, 0.3477], ["O", 0.4604, 0.4981, 0.6627], ["O", 0.0971, 0.5073, 0.5744], ["Ti", 0.6061, 0.5543, 0.4278], ["B", 0.1882, 0.0407, 0.8598], ["Ti", 0.8317, 0.0622, 0.6155], ["O", 0.5704, 0.3841, 0.2406], ["O", 0.0118, 0.6178, 0.4583], ["Ti", 0.0661, 0.0112, 0.6388], ["Ti", 0.1684, 0.9443, 0.3524], ["O", 0.2297, 0.0521, 0.4066], ["O", 0.8195, 0.8736, 0.3064], ["B", 0.8078, 0.6205, 0.8054], ["Ti", 0.8503, 0.5148, 0.7046], ["Ti", 0.1691, 0.193, 0.2782], ["O", 0.5923, 0.268, 0.3235], ["Ti", 0.1217, 0.3312, 0.5795], ["O", 0.4627, 0.8508, 0.4537], ["O", 0.0133, 0.6324, 0.7386], ["B", 0.6981, 0.7511, 0.7676], ["H", 0.2804, 0.1998, 0.1897], ["H", 0.5406, 0.4026, 0.2086], ["H", 0.5559, 0.5359, 0.2676], ["H", 0.2847, 0.8439, 0.1911], ["H", 0.8697, 0.8319, 0.8199], ["H", 0.0877, 0.8597, 0.8962], ["H", 0.8712, 0.5071, 0.8414], ["H", 0.9513, 0.3509, 0.8202]]}, "definitions": "The barrier for holes is the channel's valence edge less the insulator's, and that for electrons is the insulator's conduction edge less the channel's. By our own rule, the glass's valence edge passes over one filled level for every 20 anions, which in oxides usually puts it 0.2 to 0.7 eV under the highest, and with nitrogen can put it further. Its conduction edge passes over up to as many empty levels that are spread over fewer than ten atoms.", "run_times": ["r²SCAN and HSE06 on the channel in our DFT code, 2 runs (3 to 12 atoms): 22 to 28 s each on 16 vCPUs (AMD EPYC, Intel Xeon).", "melt, quench and vibrations of the glass with PET-MAD, 6 runs (112 atoms): 1,031 to 2,638 s each on 4 vCPUs (AMD EPYC, Intel Xeon).", "r²SCAN relaxation of the glass in our DFT code, 6 runs (112 atoms): 287 to 1,018 s each on 16 vCPUs (AMD EPYC, Intel Xeon).", "levels of the glass in our DFT code, once with HSE06 and twice with dielectric-dependent PBE0, 6 runs (112 atoms): 287 to 1,979 s each on 16 vCPUs (AMD EPYC, Intel Xeon).", "melt and quench of the film with PET-MAD, 16 runs (138 atoms): 1,077 to 2,976 s each on 4 vCPUs (AMD EPYC, Intel Xeon).", "relaxation of the sheet on the film with PET-MAD and D3, 16 runs (174 atoms): 330 to 951 s each on 4 vCPUs (AMD EPYC, Intel Xeon).", "r²SCAN+rVV10 relaxation of the stack in our DFT code, 16 runs (174 atoms): 72 to 234 s each on 16 vCPUs (AMD EPYC, Intel Xeon)."]}